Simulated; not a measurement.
{"material": "amorphous SiO₂/largely crystalline HfO₂ with an oxide layer of 50% Al and 50% Y", "family": "dipole layers between amorphous silica and largely crystalline hafnia", "design": {"dopant": "Y", "codopant": "Al", "share": 50}, "added_cations_1e14_per_cm2": {"Al": 3.63, "Y": 3.63}, "method": "Learned potentials made this structure. NEP89 quenched the two films, and PET-MAD relaxed them, and then, with every mass set to 25 u, melted the middle of the stack at 5000 K, held it at 3200 K for 4.5 ps, cooled it to 1400 K in 9 ps and then to 100 K, and relaxed it. r²SCAN at 500 eV (PAW, Γ point, dipole correction) then relaxed it for up to 12 steps, towards 0.12 eV/Å. Atoms tagged 0 stayed where the potentials put them, and those tagged 2 moved as one body. The undoped stacks' and crystalline oxides' values were calculated beforehand in the DFT code, with the same PAW files. A threshold shift is the vacuum step of a blank, which is the same stack with a layer of HfO₂, less this stack's.", "check_against_measurements": "This method missed its check: for six elements, differences between mean shifts were 0.32 V off, where 0.25 was allowed and predicting no change gives 0.44. That supports a large change's direction, and not its size. The other quantities are unchecked. Measured with Al alone, in other stacks: +40 mV for each 10¹⁴/cm² (Suarez-Segovia et al., IEEE Electron Device Letters), and +0.12 V for 0.56 nm of its oxide (Zheng et al., IEEE Transactions on Electron Devices, 2022). Measured with Y alone, in other stacks: −0.14 V for 0.1 nm of its oxide, and −0.22 V for 0.7 nm (Zheng et al., IEEE Transactions on Electron Devices, 2022).", "limits": "There is no silicon channel, gate metal or fixed charge, and the layer was put at the interface by hand. The potentials have no explicit long-range electrostatics. PET-MAD's energies favour large dipoles more than r²SCAN's do, so it probably exaggerates differences between layers. The slab's free faces can set its gap. The melt's height is fixed by an assumed volume for each oxide, which the added thickness mostly repeats.", "note": "This is one small glass. Its step scatters from glass to glass by 0.6 to 1.2 V, depending on the layer, so only the mean of many is a prediction. A state's shares are as the DFT code divides it among the atoms, and another division would give other shares.", "zero_of_the_shifts": "The blank only adds HfO₂ to HfO₂, which should shift nothing, yet its vacuum step lies 0.26 ± 0.05 V from that of the stack with no layer, for an unknown cause. So the zero of these shifts is unsure by about that much, and those from the blank were mostly more negative than the measured ones. This layer's mean shift is negative from the blank and positive from the stack with no layer, so the calculation doesn't show which way it moves a threshold.", "threshold_shift_of_all_cells_V": {"mean": -0.181, "standard_error": 0.07, "cells": 128, "mean_from_the_stack_with_no_layer": 0.084}, "r2SCAN": {"vacuum_step_hafnia_less_silica_eV": -2.131, "slab_gap_eV": 3.496, "highest_filled_state_shares": {"Si": 0.0, "O": 0.94, "Hf": 0.01, "Y": 0.01, "Al": 0.04}, "lowest_empty_state_shares": {"Si": 0.0, "O": 0.4, "Hf": 0.6, "Y": 0.0, "Al": 0.0}, "threshold_shift_V": 0.265, "largest_force_left_eV_per_angstrom": 0.071, "dopants": {"Al": {"effective_coordination_number": 4.42, "oxygen_bond_angstrom": 1.809, "share_of_its_oxygens_on_Si": 0.38, "share_of_its_oxygens_on_Hf": 0.56}, "Y": {"effective_coordination_number": 5.61, "oxygen_bond_angstrom": 2.288, "share_of_its_oxygens_on_Si": 0.61, "share_of_its_oxygens_on_Hf": 0.39}}, "Si_O_Si_bridges": 39, "oxygens_on_one_Si": 18, "O_O_bonds": 0}, "structure_from_the_learned_potentials": {"cell_angstrom": [10.5, 10.5, 29.0], "elements": "Si O O O O Si O Si O O O O O O O O Si O O O O Si Si O Si Si Si Si O O O O O O O O O Si O O O Si Si O O O Si O Si Si Si Si O O Si O O O O O O O Si Si O O Si Si O Si O O O O O O O Hf O O O O O O Hf Hf Hf Hf Hf Hf Hf O O Hf Hf Hf Hf Hf Hf Hf Hf Hf Hf O O O O O Hf O O O Hf O O Hf O O O O O O O O O O O O O Hf O O Hf O O O O O Hf O O O O O Y Al O O Y O O Y O O O O O O Y O O Al Al Al", "tags": "00000110011001011111111110001000100000011011111001110100100101001111111022111212111212111222212111111221221221112122111222122212221122221112211211111111111111111111", "positions_angstrom": [[9.438, 1.567, 7.435], [3.667, 6.087, 7.594], [10.252, 8.343, 5.814], [7.912, 2.169, 7.587], [0.241, 3.894, 8.716], [9.978, 7.803, 12.413], [6.921, 8.012, 14.325], [0.986, 3.529, 7.342], [6.335, 0.138, 7.349], [6.603, 5.784, 11.782], [5.876, 0.728, 11.697], [3.45, 8.221, 9.117], [4.907, 9.695, 5.457], [1.708, 2.077, 10.513], [9.073, 8.654, 8.313], [2.667, 5.28, 12.932], [1.116, 5.462, 12.503], [6.499, 3.266, 11.706], [0.872, 5.333, 10.874], [5.347, 8.512, 16.316], [5.84, 8.235, 11.73], [6.338, 7.014, 10.794], [8.249, 1.455, 14.999], [0.866, 7.079, 12.807], [10.14, 4.911, 9.845], [6.342, 1.71, 7.704], [2.511, 9.424, 8.527], [1.383, 8.343, 6.018], [8.821, 6.8, 12.936], [2.467, 2.821, 7.465], [5.47, 8.047, 7.398], [5.261, 2.635, 6.888], [7.247, 2.574, 14.393], [9.355, 0.16, 6.654], [1.267, 4.969, 6.668], [10.402, 2.577, 6.579], [9.43, 6.233, 9.054], [3.481, 10.419, 5.869], [10.253, 1.352, 8.828], [1.668, 10.188, 9.642], [5.241, 6.492, 9.677], [2.72, 5.62, 6.348], [5.616, 8.079, 13.325], [9.049, 4.198, 10.748], [6.002, 1.901, 9.3], [9.749, 9.189, 13.21], [2.82, 1.988, 11.668], [7.583, 8.795, 6.069], [6.082, 9.27, 6.534], [4.784, 0.38, 12.839], [3.775, 9.044, 16.349], [9.027, 7.676, 9.558], [2.229, 6.995, 5.584], [3.336, 10.467, 15.841], [9.071, 9.065, 6.725], [2.196, 9.582, 5.299], [4.648, 1.52, 14.003], [1.453, 8.596, 7.624], [3.56, 4.339, 5.681], [7.485, 7.682, 9.94], [3.37, 10.364, 7.509], [9.91, 8.132, 10.826], [4.518, 7.212, 8.406], [3.714, 2.834, 6.368], [10.396, 0.509, 11.448], [0.111, 4.534, 13.402], [10.289, 0.207, 13.053], [5.759, 2.138, 10.87], [4.171, 2.733, 11.054], [0.675, 0.899, 10.082], [1.645, 5.47, 16.09], [3.457, 1.497, 5.438], [0.202, 9.89, 21.675], [3.706, 2.116, 21.883], [10.244, 5.862, 17.641], [1.645, 0.595, 18.979], [6.799, 1.333, 18.835], [7.205, 0.644, 23.264], [7.033, 6.434, 18.054], [7.201, 9.89, 21.676], [4.939, 9.515, 13.662], [1.78, 5.939, 19.344], [1.954, 3.472, 20.01], [5.453, 7.051, 23.694], [7.091, 4.972, 19.591], [3.704, 0.642, 23.262], [8.643, 2.344, 18.258], [7.38, 10.107, 19.548], [1.7, 6.868, 17.5], [1.953, 8.481, 22.159], [8.954, 3.234, 22.179], [8.952, 4.608, 23.648], [1.954, 1.794, 23.699], [8.895, 7.342, 18.144], [5.454, 8.481, 22.159], [0.263, 9.718, 19.517], [2.201, 2.432, 18.176], [2.543, 1.4, 14.686], [5.406, 7.59, 18.39], [3.673, 4.999, 19.551], [3.485, 10.168, 19.604], [7.202, 5.901, 23.274], [3.703, 5.901, 23.273], [5.428, 3.562, 19.975], [8.952, 7.05, 23.694], [5.452, 9.855, 23.626], [9.225, 0.556, 19.107], [1.951, 4.608, 23.648], [5.454, 3.233, 22.18], [5.45, 9.054, 19.924], [5.368, 6.179, 19.912], [7.593, 0.092, 15.53], [0.203, 5.9, 23.272], [1.99, 8.794, 20.117], [3.701, 4.641, 21.694], [0.204, 0.644, 23.262], [3.665, 9.009, 18.011], [0.29, 8.385, 18.002], [3.702, 3.762, 18.026], [0.202, 4.642, 21.692], [5.453, 4.609, 23.648], [7.204, 4.643, 21.693], [8.576, 7.802, 16.112], [0.204, 2.119, 21.884], [8.956, 9.853, 23.627], [1.952, 7.05, 23.692], [4.022, 1.407, 18.865], [3.703, 7.364, 21.877], [0.202, 7.364, 21.876], [8.954, 8.48, 22.159], [7.251, 8.972, 17.918], [8.911, 3.408, 20.043], [1.955, 3.233, 22.179], [8.954, 1.793, 23.701], [7.203, 7.364, 21.876], [7.205, 2.119, 21.885], [0.135, 3.248, 18.101], [5.367, 2.286, 16.61], [0.084, 4.741, 19.518], [5.456, 1.793, 23.701], [1.954, 9.856, 23.627], [9.08, 2.198, 16.228], [8.938, 8.649, 19.964], [3.698, 9.889, 21.674], [10.351, 4.237, 15.724], [8.287, 6.85, 14.642], [1.129, 0.306, 13.926], [3.813, 6.406, 17.884], [4.741, 4.702, 12.303], [3.337, 0.463, 12.061], [1.814, 2.486, 16.149], [3.485, 5.775, 15.014], [7.185, 3.709, 18.061], [4.697, 6.815, 13.583], [8.507, 5.168, 14.972], [2.397, 2.639, 13.059], [9.242, 1.25, 13.712], [4.923, 4.221, 14.401], [8.271, 4.374, 12.687], [2.772, 7.843, 15.916], [8.922, 5.966, 19.757], [5.607, 2.715, 15.0], [5.423, 2.53, 18.33], [7.142, 8.976, 15.979]]}, "structure_after_r2SCAN": {"cell_angstrom": [10.5, 10.5, 29.0], "elements": "Si O O O O Si O Si O O O O O O O O Si O O O O Si Si O Si Si Si Si O O O O O O O O O Si O O O Si Si O O O Si O Si Si Si Si O O Si O O O O O O O Si Si O O Si Si O Si O O O O O O O Hf O O O O O O Hf Hf Hf Hf Hf Hf Hf O O Hf Hf Hf Hf Hf Hf Hf Hf Hf Hf O O O O O Hf O O O Hf O O Hf O O O O O O O O O O O O O Hf O O Hf O O O O O Hf O O O O O Y Al O O Y O O Y O O O O O O Y O O Al Al Al", "tags": "00000110011001011111111110001000100000011011111001110100100101001111111022111212111212111222212111111221221221112122111222122212221122221112211211111111111111111111", "positions_angstrom": [[9.438, 1.567, 7.435], [3.667, 6.087, 7.594], [10.252, 8.343, 5.814], [7.912, 2.169, 7.587], [0.241, 3.894, 8.716], [9.908, 7.952, 12.368], [6.599, 8.184, 14.105], [0.986, 3.529, 7.342], [6.335, 0.138, 7.349], [6.444, 6.008, 11.916], [5.774, 0.949, 11.667], [3.45, 8.221, 9.117], [4.907, 9.695, 5.457], [1.645, 2.162, 10.308], [9.073, 8.654, 8.313], [2.473, 5.364, 13.01], [0.962, 5.546, 12.498], [6.334, 3.525, 11.552], [0.82, 5.352, 10.871], [4.962, 8.742, 16.041], [5.622, 8.415, 11.528], [6.269, 7.127, 10.785], [7.976, 1.645, 14.78], [0.739, 7.161, 12.796], [10.108, 4.906, 9.829], [6.342, 1.71, 7.704], [2.511, 9.424, 8.527], [1.383, 8.343, 6.018], [8.677, 7.017, 12.818], [2.467, 2.821, 7.465], [5.47, 8.047, 7.398], [5.261, 2.635, 6.888], [7.023, 2.808, 14.177], [9.355, 0.16, 6.654], [1.267, 4.969, 6.668], [10.402, 2.577, 6.579], [9.43, 6.233, 9.054], [3.481, 10.419, 5.869], [10.253, 1.352, 8.828], [1.668, 10.181, 9.651], [5.245, 6.481, 9.665], [2.72, 5.62, 6.348], [5.302, 8.277, 13.107], [8.977, 4.234, 10.714], [5.969, 1.943, 9.269], [9.708, 9.337, 13.173], [2.724, 2.163, 11.467], [7.583, 8.795, 6.069], [6.082, 9.27, 6.534], [4.606, 0.605, 12.721], [3.417, 9.349, 16.067], [9.036, 7.682, 9.553], [2.229, 6.995, 5.584], [3.094, 10.814, 15.623], [9.071, 9.065, 6.725], [2.196, 9.582, 5.299], [4.44, 1.79, 13.823], [1.453, 8.596, 7.624], [3.56, 4.339, 5.681], [7.508, 7.688, 10.002], [3.37, 10.364, 7.509], [9.934, 8.228, 10.773], [4.518, 7.212, 8.406], [3.714, 2.834, 6.368], [10.357, 0.621, 11.398], [-0.114, 4.654, 13.345], [10.149, 0.377, 12.985], [5.656, 2.324, 10.784], [4.066, 2.916, 10.883], [0.673, 0.903, 10.04], [1.345, 5.8, 15.909], [3.457, 1.497, 5.438], [-0.234, 10.35, 21.379], [3.27, 2.576, 21.587], [9.875, 6.262, 17.389], [1.236, 0.978, 18.652], [6.382, 1.731, 18.6], [6.769, 1.104, 22.968], [6.634, 6.8, 17.784], [6.765, 10.35, 21.38], [4.682, 9.72, 13.505], [1.399, 6.363, 19.065], [1.546, 3.906, 19.719], [5.017, 7.511, 23.398], [6.691, 5.354, 19.289], [3.268, 1.102, 22.966], [8.217, 2.722, 18.0], [6.951, 10.494, 19.252], [1.306, 7.274, 17.209], [1.517, 8.941, 21.863], [8.518, 3.694, 21.883], [8.516, 5.068, 23.352], [1.518, 2.254, 23.403], [8.503, 7.73, 17.891], [5.018, 8.941, 21.863], [-0.161, 10.134, 19.208], [1.81, 2.819, 17.934], [2.336, 1.788, 14.523], [5.015, 7.958, 18.133], [3.272, 5.399, 19.248], [3.069, 10.538, 19.295], [6.766, 6.36, 22.978], [3.267, 6.361, 22.977], [5.012, 3.966, 19.702], [8.516, 7.51, 23.398], [5.016, 10.315, 23.33], [8.789, 0.958, 18.851], [1.515, 5.068, 23.352], [5.018, 3.692, 21.884], [5.026, 9.46, 19.646], [4.952, 6.578, 19.645], [7.203, 0.326, 15.249], [-0.233, 6.36, 22.976], [1.555, 9.214, 19.828], [3.265, 5.1, 21.398], [-0.232, 1.104, 22.966], [3.277, 9.332, 17.734], [-0.134, 8.796, 17.72], [3.351, 4.128, 17.742], [-0.234, 5.102, 21.396], [5.017, 5.069, 23.352], [6.768, 5.102, 21.397], [8.216, 8.092, 15.879], [-0.232, 2.579, 21.588], [8.52, 10.313, 23.331], [1.516, 7.51, 23.396], [3.603, 1.798, 18.637], [3.267, 7.824, 21.581], [-0.234, 7.824, 21.58], [8.518, 8.939, 21.863], [6.827, 9.33, 17.636], [8.478, 3.845, 19.748], [1.519, 3.693, 21.883], [8.518, 2.253, 23.405], [6.767, 7.823, 21.58], [6.769, 2.578, 21.589], [-0.27, 3.639, 17.847], [4.982, 2.543, 16.378], [-0.314, 5.168, 19.223], [5.02, 2.253, 23.405], [1.518, 10.315, 23.331], [8.749, 2.39, 16.04], [8.516, 9.063, 19.683], [3.262, 10.349, 21.378], [10.074, 4.531, 15.57], [7.979, 7.071, 14.44], [0.942, 0.622, 13.886], [3.448, 6.749, 17.562], [4.509, 4.928, 12.191], [3.202, 0.65, 11.888], [1.485, 2.871, 15.93], [3.307, 6.046, 14.985], [6.747, 4.078, 17.766], [4.322, 7.065, 13.364], [8.201, 5.406, 14.834], [2.221, 2.855, 12.805], [9.001, 1.377, 13.542], [4.741, 4.503, 14.28], [8.08, 4.511, 12.597], [2.368, 8.204, 15.628], [8.516, 6.377, 19.486], [5.395, 2.978, 14.809], [5.002, 2.917, 18.069], [6.761, 9.216, 15.702]]}, "run_times": ["melt and quench of 2 cells with the learned potential PET-MAD, 64 runs (164 atoms): 1,967 to 5,320 s each on 4 vCPUs (AMD EPYC, Intel Xeon).", "r²SCAN relaxation, 128 runs (164 atoms): 101 to 835 s each on 16 vCPUs (AMD EPYC, Intel Xeon).", "HSE06 single point, 4 runs (164 atoms): 487 to 615 s each on 16 vCPUs (AMD EPYC)."]}